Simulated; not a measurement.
{"formula": "MgAu2ZnAl", "space_group": "P3m1", "property": "plasma frequency and Fermi velocity", "method": {"name": "r²SCAN", "program": "The DFT code and BoltzTraP2 26.3.1", "known_error": "In our tests on 28 metals, its plasma frequencies missed the measured ones by 13% in the median and were mostly too high, most of all in the magnets Fe and FeSn, at 1.7 and 2.6 times the measured."}, "notes": ["BoltzTraP2 interpolated the bands from 238 irreducible k-points. The sums over the Fermi surface are at 300 K, without spin–orbit coupling. The plasma frequency is Drude's, unscreened. All electrons are taken to have one mean free path λ, which isn't calculated. Correlations that make electrons heavier are left out."], "values": {"plasma_frequency_eV": 6.09, "rms_fermi_velocity_1e5_m_per_s": 10.7, "resistivity_times_mean_free_path_1e-16_ohm_m2": 14.6, "lowest_plasma_frequency_eV": 5.76, "highest_plasma_frequency_eV": 6.25, "resistivity_times_mean_free_path_along_best_axis_1e-16_ohm_m2": 14.1, "resistivity_times_mean_free_path_along_worst_axis_1e-16_ohm_m2": 15.5}, "structure": {"cell": {"a": 4.461, "c": 5.22}, "sites": [["Mg", "1a", 0, 0, 0], ["Au", "1b", "1/3", "2/3", 0.182], ["Au", "1c", "2/3", "1/3", 0.8416], ["Zn", "1b", "1/3", "2/3", 0.6662], ["Al", "1c", "2/3", "1/3", 0.36]], "relaxed_in": "r²SCAN", "starting_structure": "a calculated one from the Alexandria database"}, "ground_state": {"method": "r²SCAN", "program": "dft", "energy_above_hull_meV_per_atom": 16, "magnetic_order": "none"}, "notes_on_the_results": {"notes": ["The plasma frequency is 6.25 eV in the ab plane and 5.76 along c, with a root mean square of 6.09. On their own k-mesh, these sums have 0.22 states per eV and atom at the Fermi level.", "The resistivity times λ is 14.1 × 10⁻¹⁶ Ω m² in the ab plane and 15.5 along c, with a harmonic mean of 14.6."]}, "run_times": {"this_property": ["r²SCAN single point with band energies, 3 runs (5 atoms, 486 k-points): from 14 s (bands at 101 k-points) to 27 s (bands at 320 k-points) on 4 vCPUs (AMD EPYC), summing to 62 s.", "BoltzTraP2, band interpolation and Boltzmann transport, 2 runs (5 atoms, 4 bands): 9 s (238 irreducible k-points) and 10 s (101 irreducible k-points) on 4 vCPUs (AMD EPYC).", "Together these used 5.4 vCPU-minutes."]}}